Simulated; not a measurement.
{"property": "capture of carriers at a defect's level", "host": "monoclinic HfO₂", "formula": "HfO2", "space_group": "P2_1/c", "defect": "La on a site of Hf next to Ta on a site of Hf", "symbol": "La_Hf–Ta_Hf", "level": "(-1/-2)", "series": ["Capture at the levels of La_Hf–Ta_Hf in monoclinic HfO₂", "Capture at the (-1/-2) level of La_Hf in monoclinic HfO₂, alone and with a neighbouring defect", "Capture at the (-1/-2) level of Ta_Hf in monoclinic HfO₂, alone and with a neighbouring defect"], "method": "Every value is calculated by DFT, and not measured, in our plane-wave PAW DFT code. Each is under its method's name: the screened hybrid HSE06; DD-r²SCAN, which is r²SCAN with a share of 1/ε∞ = 0.22 of unscreened exact exchange; the middle-range hybrid HISS; or plain r²SCAN, whose gap is too narrow. The cell has 144 sites, on r²SCAN's lattice, with one mean-value k-point and smooth cutoffs centred on 510 eV (HSE06 and HISS) and 540 eV (DD-r²SCAN and r²SCAN). Each charge's start came from a search of many sites, shapes and spins in r²SCAN and HSE06, on an earlier build. HSE06 relaxed those starts. To find two states that a downhill path joins, one charge's structure is then given the other charge and relaxed. Each method relaxed both states at those spins, and followed each along the line through the minima, with closed shells kept unpolarised. Lower electronic states were searched for at both minima's structures, and not at the other points. The points take a looser SCF tolerance than the default, which moved a test's energy by under 0.2 meV. Where the carrier leaves its orbital on the defect, the difference of the two curves is extended as a straight line. Levels have Kumagai and Oba's correction (Phys. Rev. B 89, 195205), and count from that method's own band edges. The ions beyond the cell are added, as a second vibration that a point charge displaces, to the relaxation energies, Huang–Rhys factors, light, barriers and cross-sections. Cross-sections follow Alkauskas, Yan and Van de Walle (Phys. Rev. B 90, 075202), on each method's anharmonic curves. All take HSE06's electron–phonon coupling with the bands within 26 meV of the edge, uncorrected for the cell's charge, and a point charge's Sommerfeld factor at HSE06's harmonic mean mass. That analysis is by our own code. There is no spin–orbit coupling, dispersion term, vibrational entropy or narrowing of the gap by vibrations.", "lab_check": {"result": "This kind missed most of the marks that were set before it was compared with measurements. Only its levels passed. The figures are HSE06's, mostly for Si, Ge and GaN, and no gate oxide or silicon nitride was checked.", "levels": "Passed in HSE06 and DD-r²SCAN, and missed in the other two. 55 of 57 were found, and missed by 0.13 eV on average (10% of the gap), and by up to 0.67. DD-r²SCAN's missed by 0.13, HISS's by 0.18 and r²SCAN's by 0.28. Differences within a host missed by 0.14 eV, which is 90% of their mean size, though those over 0.2 eV had the right sign in 93% of pairs. The only three in oxides (Ga₂O₃ and ZnO) were all about 0.4 eV too shallow (34 to 71% of their depth). HSE06's gaps of GaN and AlN are 8% too narrow, and the other hybrids' 5 to 16% too wide. Oxides' gaps may be further off.", "relaxation_energies": "Missed. 20 were too large by 0.17 eV on average (53% of the measured mean), as an offset and not a factor, and the other hybrids' were larger still. In GaN about 0.07 eV of that comes from how the measured ones are defined. Changes within a host were good to 28%, and those over 0.1 eV had the right sign in 96% of pairs. Ten phonon energies were 37% too low, largely as they leave out the ions beyond the cell.", "light": "Missed. All 16 energies were too low, by 0.45 eV on average (17%; DD-r²SCAN's missed by 12% and HISS's by 11%) and by up to 1.3 in ZnO, though changes over 0.2 eV within a host all had the right sign. Ten widths in GaN were within 11% on average, but their order was unreliable.", "cross_sections": "Missed badly. 30 of 44 got a value. The 16 that release under three times their relaxation energy were off by a median factor of 10, and by up to 10⁵. The other 14 were off by a median factor of about 6,000, and by up to 10¹⁰ or more, nearly all too low, as were all 7 at attractive centres.", "barriers": "Missed. The cross-sections' own had a value for only 11, which missed by 0.02 eV on average, or as much as their size. Of the 16 classical barriers on the curves, 8 were under 0.1 eV, and the rest were 0.12 to 2.3 eV. So a high barrier or a small cross-section here doesn't show that the real capture is slow."}, "known_error": "A random sample, of 69 levels of 25 defects, was repeated in HSE06 in a cell about twice as large, at one k-point. In gaps over 2 eV the levels moved by 0.3% of the gap on average, the relaxation energies by 1.5% of their mean and the barriers by 5% of theirs. In narrower gaps those were 1.3%, 7% and 27%, the last mostly in a few cases. Cross-sections typically moved under twofold, but at worst by over 10⁵ (in Ge). By the later, fuller set of those repeats, about one in nine distances between the minima, and one in seven Huang–Rhys factors, moved by 10% or more. Searching 26 crossings in all coordinates changed their barriers by about 20% of their mean, and lowered 5 by over 0.1 eV. In a small cell, VASP's HSE06 repeated 172 sums of the two relaxation energies to 0.3% of their mean in the wider gaps, and to 0.5% in the narrower. In one more it ended in another electronic state, and was 55% higher. A barrier that rests on an extended curve is rough. Searching 61 defects again, with three times the random moves, found a lower state at 7 of their 183 stable charges (4%).", "definitions": "Q is the mass-weighted distance along the straight line from the higher charge's minimum (x = 0) to the lower's (x = 1). A charge's relaxation energy is its energy at the other's structure above its own minimum. Its phonon energy is from the cell's curvature along Q about that minimum, and its Huang–Rhys factor counts the phonons in its relaxation. A barrier on the curves is the least classical energy at which the two states meet, with the carrier at its band's edge. Tunnelling or a crossing off the line can make a real activation energy far lower, and a repulsive centre's field adds to it. Marcus's is (released − λ)²/4λ, for the mean relaxation energy λ, where the two are within twofold. A capture is inverted if it releases more than the final charge's relaxation energy. Light's energies are vertical ones, between the level and that band's edge. They're given where they lie in the gap and both charges keep the carrier on the defect, and don't show that it glows. A width is at half height, for a Gaussian. It takes one vibration along the line for all those in the cell, and so is narrower than they would give wherever soft and stiff ones both take part. A cross-section is for direct capture by many phonons alone, into one final structure, and is the coefficient over √(3kT/m), with the density-of-states mass. It leaves out capture through excited or hydrogen-like states, other vibrations, Auger capture and light, so a real one can be far larger. The carrier is taken to be in its band, though many oxides trap holes by themselves. A host's atom between the sites, with an empty site beside it, has sometimes just swung aside by about 1 Å, with its bonds whole. A small v is a vacancy.", "notes_with_values_in_HSE06_unless_they_name_another_method": ["In this host HSE06 traps a hole with no defect, about 0.11 eV from its band's edge. So a defect binds one only by as much as its level is deeper than that.", "Some of these results are doubtful; see the notes after them."], "band_gap_eV": {"HSE06": 5.72, "DD-r²SCAN": 6.58, "HISS": 6.58, "r²SCAN": 4.59}, "level_above_valence_band_eV": {"HSE06": 5.39, "DD-r²SCAN": 5.81, "HISS": 6.07, "r²SCAN": 4.53}, "distance_between_the_minima_u½Å": {"HSE06": 1.61, "DD-r²SCAN": 1.57, "HISS": 1.53, "r²SCAN": 1.53}, "longest_move_of_an_atom_Å": {"HSE06": 0.09, "DD-r²SCAN": 0.1, "HISS": 0.09, "r²SCAN": 0.09}, "part_of_each_relaxation_energy_from_ions_beyond_the_cell_eV": 0.28, "states": [{"charge": -1, "net_spin_μB": 1, "structure_in_HSE06": "One Ta lies on a 7-fold site of Hf, with 7 O at 1.98 to 2.25 Å. One La lies on a 7-fold site of Hf, with 7 O at 2.25 to 2.44 Å. Those two atoms are 3.35 Å apart.", "relaxation_energy_eV": {"HSE06": 0.82, "DD-r²SCAN": 0.88, "HISS": 0.91, "r²SCAN": 0.71}, "phonon_energy_meV": {"HSE06": 41, "DD-r²SCAN": 45, "HISS": 48, "r²SCAN": 39}, "Huang_Rhys_factor": {"HSE06": 16.0, "DD-r²SCAN": 17.0, "HISS": 17.0, "r²SCAN": 14.0}}, {"charge": -2, "net_spin_μB": 2, "structure_in_HSE06": "One Ta lies on a 7-fold site of Hf, with 7 O at 2.04 to 2.28 Å. One La lies on a 7-fold site of Hf, with 7 O at 2.23 to 2.47 Å. Those two atoms are 3.37 Å apart.", "relaxation_is_a_rough_one_from_an_extended_curve_in": "r²SCAN", "relaxation_energy_eV": {"HSE06": 0.71, "DD-r²SCAN": 0.79, "HISS": 0.83, "r²SCAN": 0.59}, "phonon_energy_meV": {"HSE06": 39, "DD-r²SCAN": 43, "HISS": 45, "r²SCAN": 35}, "Huang_Rhys_factor": {"HSE06": 15.0, "DD-r²SCAN": 15.0, "HISS": 16.0, "r²SCAN": 12.0}}], "electron_capture": {"reaction": "La_Hf–Ta_Hf(-1) + e⁻ → La_Hf–Ta_Hf(-2)", "centre": "repulsive", "energy_released_eV": {"HSE06": 0.33, "DD-r²SCAN": 0.77, "HISS": 0.5, "r²SCAN": 0.06}, "barrier_on_the_curves_eV": {"HSE06": 0.06, "DD-r²SCAN": 0.0, "HISS": 0.04}, "Marcus's_barrier_eV": {"HSE06": 0.06, "DD-r²SCAN": 0.0, "HISS": 0.04, "r²SCAN": 0.14}, "absorbed_light_that_frees_the_carrier_eV": {"HSE06": 1.15, "DD-r²SCAN": 1.65, "HISS": 1.42, "r²SCAN": 0.77}, "direct_multiphonon_cross_section_at_300_K_cm²": {"HSE06": 4.8e-18, "DD-r²SCAN": 3.7e-17, "HISS": 9.1e-18, "r²SCAN": 2.2e-19}, "its_range_among_the_hybrids_in_decades": 0.9, "in_HSE06": {"coupling_eV_per_u½Å": 0.024, "coupling_taken_at": "La_Hf–Ta_Hf(-2)", "Sommerfeld_factor_at_300_K": 0.009, "coefficient_at_300_K_cm³_per_s": 4.5e-11, "cross_section_cm²": {"150 K": 9.1e-19, "450 K": 1.1e-17}, "its_activation_energy_near_300_K_eV": 0.06}}, "hole_capture": {"reaction": "La_Hf–Ta_Hf(-2) + h⁺ → La_Hf–Ta_Hf(-1)", "centre": "attractive", "energy_released_eV": {"HSE06": 5.39, "DD-r²SCAN": 5.81, "HISS": 6.07, "r²SCAN": 4.53}, "barrier_rests_on_an_extended_curve_in": "HSE06, DD-r²SCAN, HISS and r²SCAN", "barrier_on_the_curves_eV": {"HSE06": "over 2.5", "DD-r²SCAN": "over 2.5", "HISS": "over 2.5", "r²SCAN": "over 2.5"}, "Marcus's_barrier_eV": {"HSE06": "over 2.5", "DD-r²SCAN": "over 2.5", "HISS": "over 2.5", "r²SCAN": "over 2.5"}, "emitted_light_eV": {"HSE06": 4.57, "DD-r²SCAN": 4.93, "HISS": 5.16, "r²SCAN": 3.81}, "its_width_at_0_K_eV": {"HSE06": 0.51, "DD-r²SCAN": 0.53, "HISS": 0.55, "r²SCAN": 0.48}, "doubts_on_the_cross_section": "In HSE06 the capture releases over three times its relaxation energy, where one vibration gives far too little, and other routes usually take over. An attractive centre often captures much faster through its hydrogen-like states.", "direct_multiphonon_cross_section_at_300_K_cm²": {"HSE06": "under 1e-24", "DD-r²SCAN": "under 1e-24", "HISS": "under 1e-24", "r²SCAN": "under 1e-24"}, "in_HSE06": {"coupling_eV_per_u½Å": 0.0062, "coupling_taken_at": "La_Hf–Ta_Hf(-1)", "Sommerfeld_factor_at_300_K": 30.0}}, "agreement_between_methods": {"the_level_lies": {"in the gap's upper half": "HSE06, DD-r²SCAN, HISS and r²SCAN"}, "the_lower_barrier_on_the_curves_is": {"the electron's": "HSE06, DD-r²SCAN, HISS and r²SCAN"}, "the_electron's_capture_is": {"not inverted": "HSE06, DD-r²SCAN, HISS and r²SCAN"}, "the_hole's_capture_is": {"inverted": "HSE06, DD-r²SCAN, HISS and r²SCAN"}, "range_of_λ_among_the_hybrids_as_percent_of_its_mean": 13}, "atoms_in_HSE06": {"orbital_that_takes_the_carrier": "By Löwdin's projections at x = 0.5 and one k-point, which can make like atoms differ, it has 62% on Ta1 (mostly d), and 3% on the half of the atoms that is furthest from the defect.", "bonds_and_near_distances_that_change_most_Å_from_-1_to_-2": ["O3–Ta1 2.041 → 2.136", "O5–Hf1 2.267 → 2.198", "Hf4–O4 2.226 → 2.161", "Hf3–O3 2.078 → 2.016", "O2–Ta1 2.022 → 2.084", "O1–Ta1 1.978 → 2.036"], "columns": "atom | place at x = 0, in Å from the defect's middle | move to x = 1, in Å | moments at x = 0 and 1, in μB | Bader charges likewise", "nearest_atoms": ["Ta1 | 1.24 -0.18 1.12 | 0.06 0.01 0.01 | 0.68 1.25 | 2.67 2.28", "La1 | -1.24 0.18 -1.12 | 0.02 0.00 0.02 | 0.01 0.02 | 2.18 2.17", "O1 | 0.77 -0.77 -0.71 | -0.04 -0.07 0.00 | 0.01 0.03 | -1.33 -1.35", "O2 | -0.44 0.95 1.01 | -0.01 0.02 0.00 | 0.03 0.03 | -1.33 -1.34", "O3 | 0.01 -1.66 1.80 | -0.02 -0.05 0.01 | 0.03 0.05 | -1.35 -1.36", "O4 | 1.81 1.31 2.53 | 0.01 0.06 0.06 | 0.02 0.05 | -1.40 -1.41", "O5 | 2.29 -1.19 2.72 | 0.08 -0.04 0.03 | 0.02 0.05 | -1.40 -1.42", "O6 | 2.27 1.40 -0.09 | 0.01 0.03 -0.01 | 0.02 0.03 | -1.40 -1.41", "O7 | 2.92 -1.30 0.14 | 0.06 -0.01 -0.05 | 0.02 0.04 | -1.39 -1.40", "O8 | -0.10 1.99 -1.84 | 0.01 -0.01 -0.01 | 0.00 0.00 | -1.35 -1.35", "O9 | -2.08 -1.35 -2.64 | 0.00 0.00 0.01 | 0.00 0.00 | -1.40 -1.40", "O10 | -2.95 1.46 0.00 | -0.01 0.00 0.00 | 0.00 0.00 | -1.40 -1.41", "O11 | -2.51 -1.41 0.18 | -0.01 -0.01 0.00 | 0.00 0.00 | -1.40 -1.40", "O12 | -2.50 1.39 -2.83 | 0.00 0.00 0.01 | 0.00 0.00 | -1.40 -1.41", "Hf1 | 3.41 -2.75 1.53 | -0.02 0.02 -0.01 | 0.01 0.06 | 2.76 2.74", "Hf2 | 1.67 -2.36 -1.52 | 0.00 0.00 0.00 | 0.01 0.04 | 2.76 2.74", "Hf3 | -1.73 -2.77 1.55 | 0.02 0.00 0.01 | 0.01 0.03 | 2.76 2.74", "Hf4 | 0.73 2.86 3.71 | 0.01 -0.01 0.01 | 0.01 0.01 | 2.77 2.76"]}, "curves_in_HSE06": {"columns": "x | Q in u½Å | the cell's energy in eV above its own minimum, of La_Hf–Ta_Hf(-1) | of La_Hf–Ta_Hf(-2). Brackets mark a point that the curve leaves out, as one charge's electrons are changing their state there or before it, and a dash one that wasn't obtained.", "points": ["-2.31 | -3.73 | 2.441 | –", "-1.63 | -2.63 | 1.372 | –", "-1.06 | -1.71 | 0.596 | –", "-0.51 | -0.82 | 0.140 | (0.772)", "0.00 | 0.00 | 0.000 | 0.431", "0.25 | 0.40 | 0.033 | 0.250", "0.50 | 0.81 | 0.133 | 0.114", "0.75 | 1.21 | 0.300 | 0.029", "1.00 | 1.61 | 0.532 | 0.000", "1.55 | 2.50 | 1.274 | 0.146", "2.11 | 3.41 | 2.348 | 0.605", "2.69 | 4.33 | 3.763 | 1.402", "3.29 | 5.30 | (5.519) | 2.600"]}, "host_crystal": {"primitive_cell_Å": ["5.1136 0.0000 -0.0068", "0.0000 5.1816 0.0000", "-0.8647 0.0000 5.2237"], "supercell_matrix": [[-1, 2, -1], [1, 2, 1], [2, -1, -1]], "nearest_image_Å": 12.4, "means_over_directions_in_r²SCAN": {"optical_permittivity": 4.55, "static_permittivity": 17.6, "mean_longitudinal_optical_phonon_meV": 83}, "masses_of_one_band_and_valley_in_HSE06": {"electron": {"density_of_states": 1.6, "harmonic_mean": 1.3}, "hole": {"density_of_states": 3.1, "harmonic_mean": 2.7}}}, "notes_on_the_results": {"notes_with_values_in_HSE06_unless_they_name_another_method": ["In the search for starts this pair at -2 lay above its separated parts at every Fermi level, so there it isn't bound, and would last only while they can't move."]}, "run_times": ["HSE06 relaxation and search for lower electronic states in our DFT code, 3 runs (144 atoms): 41 to 57 s each on one H100.", "HSE06 in our DFT code: both charges' relaxations, the points of both curves, and the searches for lower electronic states (144 atoms): 375 s on one H100.", "HSE06 relaxation of the perfect supercell, and band edges in the primitive cell, in our DFT code (144 atoms): 19 s on one H200.", "HSE06 electron–phonon couplings with the band edges in our DFT code (144 atoms): 217 s on one H100.", "DD-r²SCAN in our DFT code: both charges' relaxations, the points of both curves, and the searches for lower electronic states (144 atoms): 428 s on one H100.", "DD-r²SCAN relaxation of the perfect supercell, and band edges in the primitive cell, in our DFT code (144 atoms): 17 s on one H200.", "HISS in our DFT code: both charges' relaxations, the points of both curves, and the searches for lower electronic states (144 atoms): 459 s on one H100.", "HISS relaxation of the perfect supercell, and band edges in the primitive cell, in our DFT code (144 atoms): 49 s on one H200.", "r²SCAN in our DFT code: both charges' relaxations, the points of both curves, and the searches for lower electronic states (144 atoms): 1,782 s on 32 vCPUs (AMD EPYC 9755).", "r²SCAN relaxation of the perfect supercell, and band edges in the primitive cell, in our DFT code (144 atoms): 20 s on 32 vCPUs (AMD EPYC)."]}